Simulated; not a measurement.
{"formula": "HF", "space_group": "Cmcm", "property": "relaxed structure and formation energy", "method": {"name": "r²SCAN+rVV10", "program": "dft", "known_error": "On molecular and organic crystals with hydrogen in our tests, none with a Hubbard U, it put 14 formation energies 0.1 eV per atom below their measured enthalpies, and made volumes 5% too small, on average. Its competing phases and elements may have used any of our builds. Put on one zero, their energies agreed within 0.13 meV per atom in nine of ten, but about one magnetic run in fifty ended in another state."}, "notes": ["The hull is built from a list of measured and predicted phases of these elements, in the same method. Most of those were relaxed by a learned potential and then loosely by DFT, which in a few left the potential's cell as it was.", "The formation energy leaves out zero-point energy, which matters with so much hydrogen.", "The cohesive energy is relative to free atoms, and not to free molecules.", "The formation energy is relative to H₂ molecules and F₂ molecules.", "In a crystal of molecules, the gap in r²SCAN+rVV10 was typically 35 to 45% narrower than by G₀W₀ in our tests."], "values": {"formation_energy_eV_per_atom": -1.633, "energy_above_hull_meV_per_atom": 46, "cohesive_energy_eV_per_atom": 3.24, "band_gap_eV": 8.15, "gap_is_direct": true, "least_direct_gap_eV": 8.15, "density_g_per_cm3": 2.0, "volume_Å3_per_atom": 8.3, "magnetic_order": "none", "dimensions_of_bonding": 0, "is_polar": false, "nearest_neighbours_Å": {"H–F": 0.94}, "neighbours": {"H": "1 F at 0.94 Å, facing 2 F at 1.93 Å (F–H···F 131°)", "F": "1 H at 0.94 Å"}, "lowest_mixture_of_other_formulas": [{"formula": "F2", "space_group": "Cmce", "share_of_atoms": 0.5, "formation_energy_eV_per_atom": -0.092, "structure_is_from": "the Materials Project"}, {"formula": "H2", "space_group": "I4/mmm", "share_of_atoms": 0.5, "formation_energy_eV_per_atom": -0.004, "structure_is_from": "the Materials Project"}], "energy_above_that_mixture_meV_per_atom": -1584}, "measured": ["Measured: density 1.663 g/cm³ (orthorhombic, 148 K)."], "structure": {"cell": {"a": 2.906, "b": 4.418, "c": 5.169}, "sites": [["H", "4c", 0, 0.0666, 0.25], ["F", "4c", 0, 0.8534, 0.25]], "relaxed_in": "r²SCAN+rVV10", "before_relaxation": {"source": "a calculated one from the Materials Project", "space_group": "Cmc2_1", "cell": {"a": 3.338, "b": 4.464, "c": 5.181}, "sites": [["H", "4a", 0, 0.0522, 0], ["F", "4a", 0, 0.2469, 0.0735]]}}, "notes_on_the_results": {"notes": ["DFT reaches this structure both by itself and after a learned potential has taken the relaxation's first steps. No distortion of lower symmetry was looked for, except any that an order of spins or orbitals brings, so the crystal may be unstable against one.", "The crystal's relaxation began in space group Cmc2_1 with 4 atoms in the primitive cell, and ended within 0.03 Å of the higher symmetry of space group Cmcm.", "The strongest bonds, judged by their lengths, form separate HF groups, and the shortest contact between those is H–F at 1.93 Å. Between atoms other than H it is F–F at 2.64 Å.", "The crystal lies 46 meV per atom above another structure of this formula, one from our own calculations in space group Cmc2_1. That structure has a formation energy of −1.678 eV per atom and 8.2 Å³ per atom, and is listed with 4 atoms in its primitive cell. It is made of separate HF molecules with the same bonds as the crystal's. On its own mesh of k-points, that structure's gap is 8.8 eV in r²SCAN+rVV10.", "No moments survive from a start with parallel spins.", "The band gap is direct, at Γ."]}, "run_times": {"relaxation_and_ground_state": ["r²SCAN+rVV10 single point, 2 runs (4 atoms, spin-polarised): 5 s (256 k-points) and 7 s (288 k-points) on 4 vCPUs (Intel Xeon).", "r²SCAN+rVV10 relaxation, 5 runs (4 atoms): from 7 s (288 k-points, 2 steps) to 11 s (192 k-points, 7 steps) on 4 vCPUs (Intel Xeon), summing to 45 s.", "r²SCAN+rVV10 single point with band energies, 2 runs (4 atoms, 288 k-points): 6 s (bands at 283 k-points) and 6 s (bands at 16 k-points) on 4 vCPUs (Intel Xeon).", "Together these used 4.6 vCPU-minutes."]}}